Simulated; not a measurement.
{"formula": "NbSe2Cl2", "space_group": "P-1", "property": "point defect", "of": {"defect": "Br on Cl's site", "site": ["Cl", "2i", 0.1594, 0.9871, 0.7836]}, "method": {"name": "r²SCAN+rVV10 supercell at one k-point, searched from several starting structures in PBEsol, corrected for its size, and set against HSE06's band edges", "program": "VASP 6.6.1, with our DFT code for the band edges and the permittivity, and pydefect 0.10.1 for the correction", "known_error": "This sort of defect wasn't checked systematically, but donors' levels deeper than 0.1 eV were 0.4 eV from measured ones on average, and anion vacancies' 0.6 eV; formation energies were 0.5 eV off for Schottky and Frenkel pairs, nearly all in halides, and a like calculation of neutral oxygen vacancies was 0.8 eV off."}, "notes": ["Charges from +2 to −4 were calculated, in a supercell of 50 atoms whose images lie 10.3 Å apart. There, at one mean-value k-point, away from Γ, VASP relaxed 25 defect structures with PBEsol, and then, with r²SCAN+rVV10, the best at each charge that the defect held. A relaxation stops, often at its first step in the second functional, once it is predicted to gain under 4 meV more in the first or 8 meV in the second, and that gain is counted. One that runs out of steps may have up to 50 meV left. The size correction (after Kumagai and Oba) uses a static permittivity of 4.8 to 8.5 by axis. Of two sites it is on the one that is lowest at a charge of 0, by 0.01 eV in PBEsol. Its other charges were started only there, and on another site its levels may differ.", "Br₂ and Cl₂ are taken as no richer than at 1000 K and 1 bar, and all else is at 0 K.", "An electron that might trap itself beside it wasn't sought. Only the nearest neighbours are listed, so longer bonds may be left out.", "The remaining notes are on the crystal's structure and ground state.", "The gap in r²SCAN+rVV10 is typically 20 to 30% too narrow, by our tests."], "caution": "Some of these results are doubtful; see the notes after them.", "values": {"host_band_gap_eV": 1.88, "stable_charges": [0], "further_charges_may_be_stable": true, "transition_levels": [], "formation_energy_with_fermi_level_at_valence_band_top_eV": {"0": 0.43}, "formation_energy_with_fermi_level_in_mid_gap_eV": 0.43, "growth_for_these_energies": {"favours_the_defect": "most", "chemical_potentials_from_elements_at_0_K_eV": {"Br": -1.08, "Cl": -1.4}, "in_equilibrium_with": ["Br₂ gas at 1000 K and 1 bar", "solid NbSe₂ from the Materials Project"]}}, "structure": {"cell": {"a": 6.346, "b": 6.54, "c": 7.294, "alpha": 66.94, "beta": 68.6, "gamma": 60.99}, "sites": [["Nb", "2i", 0.128, 0.2427, -0.0001], ["Se", "2i", 0.0837, 0.6048, 0.6672], ["Se", "2i", 0.2684, 0.4539, 0.1455], ["Cl", "2i", 0.1594, 0.9871, 0.7836], ["Cl", "2i", 0.4229, 0.8534, 0.2175]], "relaxed_in": "r²SCAN+rVV10", "starting_structure": "a measured one from the Crystallography Open Database"}, "ground_state": {"method": "r²SCAN+rVV10", "program": "our DFT code", "energy_above_hull_meV_per_atom": 0, "magnetic_order": "none"}, "notes_on_the_results": {"notes": ["Aligned by the mean electrostatic potential, HSE06's valence-band top lies 0.35 eV below r²SCAN+rVV10's, and its conduction-band bottom 0.36 eV above r²SCAN+rVV10's, whose gap is 1.16 eV with the supercell's settings. Unless it is said below, a deep level stays put while those edges move, so its depth changes by that edge's shift.", "At a charge of 0, it has 2 Nb at 2.75 Å, 2 Cl at 3.23 to 3.31 Å and 1 Se at 3.24 Å, where Cl had 2 Nb at 2.61 Å, 2 Cl at 3.08 to 3.28 Å and 1 Se at 3.21 Å. At a charge of −2, it has 2 Nb at 2.74 to 2.84 Å, 2 Cl at 3.20 to 3.29 Å and 1 Se at 3.28 Å, where Cl had 2 Nb at 2.61 Å, 2 Cl at 3.08 to 3.28 Å and 1 Se at 3.21 Å. At a charge of −3, with one unpaired electron and 85% of the atoms' spin on four Se, it has 2 Nb at 2.73 to 2.76 Å, 1 Se at 3.24 Å and 2 Cl at 3.26 to 3.30 Å, where Cl had 2 Nb at 2.61 Å, 2 Cl at 3.08 to 3.28 Å and 1 Se at 3.21 Å.", "The following capture's numbers are only for information, and aren't settled, since the energy of one of its two charges isn't. At a charge of −2 the defect can capture a hole from the valence-band top, which frees 1.40 eV. The atoms then move, by 6.2 amu^½ Å in mass-weighted distance, and give 0.31 eV to phonons, so the emission peaks at 1.10 eV. By the forces that set off that motion, the phonons' mean energy is 22 meV, and so the Huang–Rhys factor is 14. That makes the band 0.19 eV wide at half its height in the cold, and 0.30 eV at 300 K. The two states' parabolas cross 0.98 eV up, which is the classical barrier to capture without light. Any error in HSE06's gap passes into these energies. This capture is at the level (−1/−2), 1.40 eV above the valence-band top and 0.47 eV below the conduction-band bottom. That isn't among the levels above, since the state at a charge of −1 misses being stable by 0.12 eV where it comes nearest. In that state, with one unpaired electron and 83% of the atoms' spin on four Se, it has 2 Nb at 2.73 to 2.77 Å, 1 Se at 3.21 Å and 2 Cl at 3.21 to 3.31 Å, where Cl had 2 Nb at 2.61 Å, 2 Cl at 3.08 to 3.28 Å and 1 Se at 3.21 Å.", "At a charge of −3 the last electron lies on the host, is repelled by the defect, and is bound by less than the conduction-band bottom moves from r²SCAN to HSE06, so that charge isn't counted. At a charge of −2, but for the move of the conduction-band bottom to HSE06's, electrons are bound hardly more deeply than in the perfect crystal, if at all, and may lie on the host. So that charge isn't counted. Whether a charge more negative than 0 is stable isn't known, since that turns on an energy that this method can't give.", "These numbers aren't settled, and are only for information. With the Fermi level at the valence-band top, the formation energy came out at 2.06 eV at a charge of −1, 3.47 eV at −2, 5.29 eV at −3 and 7.41 eV at −4. Counted from the valence-band top, the runs put the level (0/−2) at 1.52 eV and the level (−2/−3) at 1.82 eV."]}, "run_times": {"this_property": ["Our DFT code, r²SCAN single point, 2 runs (10 atoms): 7 s (48 k-points) and 22 s (180 k-points) on 4 vCPUs.", "Our DFT code, r²SCAN single point with band energies, 4 runs (10 atoms): from 10 s (100 k-points, bands at 4 k-points) to 38 s (48 k-points, bands at 190 k-points) on 4 vCPUs (Intel Xeon), summing to 90 s.", "Our DFT code, HSE06 single point with band energies (10 atoms, 72 k-points, bands at 3 k-points): 4.8 min on 16 vCPUs (Intel Xeon Platinum 8259CL).", "Our DFT code, r²SCAN DFPT Γ-point phonons, permittivity and Born charges with their ground state (10 atoms, 100 k-points, further k-points of its own for the field's response): 57 s on 16 vCPUs (AMD EPYC).", "pydefect, finite-size charge corrections, 27 runs: 2 to 3 s each on 4 vCPUs, summing to 58 s.", "Its runs, timed or not, include those on the perfect crystal, and any on an element, but not those behind its hull of competing phases."]}}